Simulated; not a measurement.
{"formula": "Co5Pd", "space_group": "C2/m", "property": "orbital make-up of the electronic states", "method": {"name": "r²SCAN, with Löwdin's projections of the states", "program": "our DFT code", "known_error": "In our tests on 61 crystals, our DFT code and VASP agreed within 0.05 eV on a centre and 1 point on a share nine times in ten, but another choice of orbitals often changes a share by 10 to 60% of itself, and typically moves a centre by 0.1 eV, or by 0.3 for an early metal's d and 0.7 for a metal's p."}, "notes": ["Our DFT code projects the states on free atoms' orbitals, made orthogonal by Löwdin's method, and our own script averages over energy, so counts and shares are approximate.", "A shell's centre is the mean energy of the middle 80% of its filled states, over all its element's atoms, and its marks are the means around their 10% and 90% points. Its count includes its share of the bonds, so a formally empty shell has one too.", "Energies are from the Fermi level, and states are counted down to −12 eV. A shell may have gaps between its marks, so its centre is a mean and needn't be a level. Weight in a distant band can pull a mark far out, and the centre too.", "Densities of states are of both spins, and are converged to about 5%, except beside narrow peaks and in dips. Those at the Fermi level are averaged over about 0.1 eV, so beside a steep edge they take in its tail.", "The rest of the states lies in shells that aren't named, such as most elements' outer s, or in no orbital, as between the atoms. Most metals' empty p shells aren't projected on, so their neighbours' counts and shares take in part of that weight.", "The remaining notes are on the crystal's structure and ground state.", "r²SCAN puts the magnetic metals Cr, Fe and Co too low in energy beside many of their compounds, so one that has been made can seem unstable, most of all where that element is among its competing phases.", "r²SCAN can give a metal moments that are too large, or that the real one lacks, and can choose the wrong order."], "structure": {"cell": {"a": 8.067, "b": 3.551, "c": 5.133, "beta": 108.37}, "sites": [["Co", "2a", 0, 0, 0], ["Co", "4i", 0.3268, 0, 0.1552], ["Co", "4i", 0.3349, 0, 0.6815], ["Pd", "2c", 0, 0, 0.5]], "relaxed_in": "r²SCAN", "starting_structure": "a calculated one from the Alexandria database"}, "values": {"filled_shells": {"Co 3d": {"electrons_per_atom": 7.7, "centre_eV": -2.88, "lower_mark_eV": -5.1, "upper_mark_eV": -0.9}, "Pd 4d": {"electrons_per_atom": 9.3, "centre_eV": -3.97, "lower_mark_eV": -5.7, "upper_mark_eV": -1.5}}, "states_at_the_fermi_level_per_eV_per_atom": 0.78, "mean_states_per_eV_per_atom_in_ranges_from_the_fermi_level": {"−1.5 to 0 eV": 0.99, "−0.3 to 0 eV": 0.76, "0 to 0.3 eV": 0.81, "0 to 1.5 eV": 1.13}, "shares_at_the_fermi_level_percent": {"Co 3d": 79, "Pd 4d": 7, "the rest": 14}, "states_at_the_fermi_level_per_eV_per_atom_of_its_element": {"Co 3d": 0.75, "Pd 4d": 0.33}}, "ground_state": {"method": "r²SCAN", "program": "our DFT code", "energy_above_hull_meV_per_atom": 60, "magnetic_order": "ferromagnetic"}, "notes_on_the_results": {"notes": ["Within 1.5 eV of the Fermi level the density of states, per eV and atom and averaged over about 0.1 eV, is highest (1.88) at the lower end of that range. Within 1.5 eV of the Fermi level it is lowest (0.64) at the upper end of that range."]}, "run_times": {"this_property": ["Our DFT code, r²SCAN single point with density of states (6 atoms, 847 k-points, 5,600-point k-mesh for the density of states, spin-polarised): 81 s on 16 vCPUs (AMD EPYC)."]}}